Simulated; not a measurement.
{"formula": "VFeB3", "space_group": "Cmcm", "property": "magnetocrystalline anisotropy and orbital moments", "method": {"name": "r²SCAN with spin–orbit coupling, in the projected form, by second variation, summed by tetrahedra", "program": "dft", "known_error": "On 20 ferromagnetic metals in our tests, given their measured structures and orders, it had the measured easy direction for 16 and the anisotropy constant within a factor of two for 10, but another order can reverse its sign. r²SCAN has no unique form for spins that can tilt. On 60 random magnets with small cells, in the DFT code but with smearing, older PAW data and coarser k-meshes, the spin–orbit part in its multicollinear form, which we trust less, differed from the projected form's by a median of 21%, and had the other sign for 6. In the projected form, second variation came within 10% of self-consistent runs for 56 of the 58 of those that had both."}, "notes": ["In the calculated order, spins are opposed in all of the Fe–Fe pairs at 2.67 Å and in none at 2.96 Å. The real crystal's pattern can be another.", "The anisotropy is for 0 K, and includes the dipolar energy. We haven't tested the orbital moments against measurements.", "The remaining notes are on the crystal's structure and ground state.", "r²SCAN can give a metal moments that are too large, or that the real one lacks, and can choose the wrong order."], "values": {"anisotropy_constant_MJ_per_m3": 0.34, "anisotropy_energy_meV_per_magnetic_atom": 0.084, "easy_axis": "c", "hard_axis": "a", "direction_is_clear_of_the_k_point_error": true, "orbital_moments_μB": {"spins along c": {"V": -0.001, "Fe": 0.019}, "spins along b": {"V": -0.005, "Fe": 0.025}}}, "structure": {"cell": {"a": 2.992, "b": 17.698, "c": 2.959}, "sites": [["V", "4c", 0, 0.0726, 0.25], ["Fe", "4c", 0, 0.7963, 0.25], ["B", "4c", 0, 0.3774, 0.25], ["B", "4c", 0, 0.4752, 0.25], ["B", "4c", 0, 0.6776, 0.25]], "relaxed_in": "r²SCAN", "starting_structure": "a calculated one from the Alexandria database"}, "ground_state": {"method": "r²SCAN", "program": "dft", "energy_above_hull_meV_per_atom": 0, "magnetic_order": "antiferromagnetic"}, "notes_on_the_results": {"notes": ["Spin–orbit coupling is added to the collinear state by second variation. In r²SCAN the spin moments within atomic spheres are V ±0.24, Fe ±1.55 μB.", "The easiest direction is c. Spins along b cost 0.084 meV per magnetic atom more, and along a, the hardest, 0.098. The barrier between the first two is K = 0.343 MJ/m³, to within about 0.074 from the k-points and how they are summed.", "In meV per magnetic atom, the energy along b less that along c is made of +0.057 from spin–orbit coupling in second variation with smearing, +0.002 from removing the smearing and +0.025 from the dipolar fields between the atoms (without a sample's shape). Half the change in each element's spin–orbit energy is V −0.006, Fe +0.063, B +0.000. That splits what two elements cause together equally between them, and would add up to the first part if second order were exact.", "Orbital moments are means over a site's atoms, projected on orthogonalised (Löwdin) atomic orbitals, in second variation, and positive where parallel to the atom's spin.", "The dipolar part is summed over the spin density of the run without spin–orbit coupling. It leaves out each atom's field on itself, taking an atom to be all the points that lie nearest to it. With touching spheres as the atoms, it would be +0.026 meV per magnetic atom, in place of +0.025.", "In its projected form, r²SCAN sees the spin density only along the direction that is being tested, so a tilt of the spins away from that direction has no exchange field.", "The finest k-mesh has 6,400 points. The directions' energies are summed on it by tetrahedra, which have no smearing but converge more slowly with the k-mesh. The density, the spin and orbital moments and the elements' shares have a Gaussian smearing of 0.1 eV. The PAW data and the cutoff, of 561 eV, are the defaults of the DFT code."]}, "run_times": {"this_property": ["r²SCAN single point (10 atoms, 800 k-points, spin-polarised): 28 s on 4 vCPUs (Intel Xeon).", "NumPy and SciPy, dipolar sum over the spin density: 4 s on 4 vCPUs (Intel Xeon).", "r²SCAN single point with force-theorem magnetic anisotropy, continued from the converged state (10 atoms, 800 k-points, 6,400-point k-mesh for the non-self-consistent bands, spin-polarised): 5.6 min on 4 vCPUs (Intel Xeon).", "Together these used 25 vCPU-minutes."]}}